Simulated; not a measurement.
{"formula": "SrB4Se7", "space_group": "Pmn2_1", "property": "orbital make-up of the electronic states", "method": {"name": "r²SCAN, with Löwdin's projections of the states", "program": "our DFT code", "known_error": "In our tests on 61 crystals, our DFT code and VASP agreed within 0.05 eV on a centre and 1 point on a share nine times in ten, but another choice of orbitals often changes a share by 10 to 60% of itself, and typically moves a centre by 0.1 eV, or by 0.3 for an early metal's d and 0.7 for a metal's p."}, "notes": ["Our DFT code projects the states on free atoms' orbitals, made orthogonal by Löwdin's method, and our own script averages over energy, so counts and shares are approximate.", "A shell's centre is the mean energy of the middle 80% of its filled states, over all its element's atoms, and its marks are the means around their 10% and 90% points. Its count includes its share of the bonds, so a formally empty shell has one too.", "Energies are from the valence-band top, and states are counted down to −17 eV. A shell may have gaps between its marks, so its centre is a mean and needn't be a level. Weight in a distant band can pull a mark far out, and the centre too.", "The shares of the highest filled and the lowest empty state are means over any states that are degenerate with them. Those within 0.3 eV can differ, since a flatter band nearby can outweigh that state.", "The empty d shell of Sr is projected on for the shares, and not for the counts.", "The d shell of Sr is wide enough to take in part of the neighbours' states, so its weight in the filled states can be too high.", "These states are calculated without spin–orbit coupling, which would split Se 4p.", "The remaining notes are on the crystal's structure and ground state.", "The gap in r²SCAN is typically 20 to 30% too narrow, by our tests."], "caution": "Some of these results are doubtful; see the notes after them.", "values": {"filled_shells": {"B 2p": {"electrons_per_atom": 2.4, "centre_eV": null, "lower_mark_eV": null, "upper_mark_eV": -1.8}, "Se 4p": {"electrons_per_atom": 4.3, "centre_eV": -3.01, "lower_mark_eV": -7.0, "upper_mark_eV": -0.5}}, "shares_within_0.3_eV_of_the_valence_band_top_percent": {"Se 4p": 88, "B 2p": 4, "Sr 4d": 3, "the rest": 4}, "shares_within_0.3_eV_of_the_conduction_band_bottom_percent": {"B 2p": 22, "Se 4p": 21, "Sr 4d": 14, "the rest": 43}, "shares_of_the_highest_filled_state_percent": {"Se 4p": 90, "B 2p": 6, "Sr 4d": 1, "the rest": 3}, "shares_of_the_lowest_empty_state_percent": {"Se 4p": 21, "B 2p": 19, "Sr 4d": 7, "the rest": 53}}, "structure": {"cell": {"a": 14.033, "b": 5.852, "c": 5.651}, "sites": [["Sr", "2a", 0, 0.1827, 0], ["B", "4b", 0.1233, 0.6714, 0.3866], ["B", "4b", 0.2479, 0.1746, 0.404], ["Se", "2a", 0, 0.8257, 0.5067], ["Se", "4b", 0.1227, 0.3334, 0.483], ["Se", "4b", 0.1237, 0.7122, 0.024], ["Se", "4b", 0.2429, 0.8363, 0.524]], "relaxed_in": "r²SCAN", "starting_structure": "a calculated one from the Alexandria database"}, "ground_state": {"method": "r²SCAN", "program": "our DFT code", "energy_above_hull_meV_per_atom": 40, "magnetic_order": "none"}, "notes_on_the_results": {"notes": ["Part of B 2p lies far down, among the s bands, which pull its lower mark down to −13.5 eV, and can pull its centre too, which comes out at −5.90 eV, so neither is given as a value.", "The rest of the states lies in shells that aren't named, such as most elements' outer s, or in no orbital, as between the atoms. At the conduction-band bottom it is so large that the named shells are a poor description. Most metals' empty p shells aren't projected on, so their neighbours' counts and shares take in part of that weight."]}, "run_times": {"this_property": ["Our DFT code, r²SCAN single point with density of states, 2 runs (24 atoms, 75 k-points, 400-point k-mesh for the density of states): 1.8 min each on 16 vCPUs (AMD EPYC).", "Of these, the runs added for the analysis of the shells (methods run: r²SCAN) used 28 vCPU-minutes.", "Of these, the runs added for the analysis of the band edges (methods run: r²SCAN) used 29 vCPU-minutes.", "A calculation may also rest on runs that weren't added for it."]}}